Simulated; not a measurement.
{"series": "dissociative adsorption, as the face changes (reaction: CH₃Cl(g) → CH₃* + Cl*; crystal: 4H-SiC; cover of the other sites: H)", "what_changes": "the face", "about": "These values are gathered from the members' own records, and the series may have further members that aren't given here. A pair of members is compared in the methods that have both. The methods disagree on it if two put it in opposite orders, each by more than any stated margin, and it's otherwise too close to tell if one is within that margin. Signs are counted likewise. A percentage is null where the mean size is within the margin. Agreement between methods doesn't show that they're right.", "quantities": [{"quantity": "the reaction energy, in eV", "methods_and_checks": ["Plane-wave PAW DFT on slabs in the DFT code, with no zero-point terms. A learned potential proposed the structures, r²SCAN+rVV10 converged them, and any other method is a single point on those. This sort of step missed our check against measurements. Against 3 measured activation energies of hydrides' and HCl's sticking on Si(001) and Ge(001), with zero-point terms added and the lowest of our mechanisms for each, r²SCAN+rVV10 was off by 0.33 eV on average (98% of their mean size), and too low in each. On the same structures the error was 0.26 eV (77%) in HSE06-D3(BJ), 0.21 eV (62%) in rev-vdW-DF2, 0.19 eV (57%) in RPBE. An apparent activation energy of sticking is only a rough measure of the saddle's energy from the gas. RPBE has no dispersion term, so can put a state that dispersion binds, as it does a large adsorbed molecule, far too high. The methods' agreement is therefore also counted without it."], "members": [{"member": "(000-1) with bilayer steps, at two neighbouring atoms of a step's edge (bare Si and bare Si)", "note": "Its own record lists a doubt. The program warned of one of its states in RPBE.", "r²SCAN+rVV10": -4.67, "HSE06-D3(BJ)": -4.87, "rev-vdW-DF2": -4.5, "RPBE": -3.61, "ωB97M-V": -5.2}, {"member": "(000-1), at two neighbouring top atoms (bare C and bare C)", "note": "Its own record lists a doubt.", "r²SCAN+rVV10": -3.48, "HSE06-D3(BJ)": -3.75, "rev-vdW-DF2": -3.66, "RPBE": -2.67}, {"member": "(0001) with bilayer steps, at two neighbouring atoms of a step's edge (bare C and bare C)", "note": "Its own record lists a doubt.", "r²SCAN+rVV10": -2.64, "HSE06-D3(BJ)": -2.99, "rev-vdW-DF2": -2.83, "RPBE": -1.74}, {"member": "(0001), at two neighbouring top atoms (bare Si and bare Si)", "note": "Its own record lists a doubt.", "r²SCAN+rVV10": -4.91, "HSE06-D3(BJ)": -5.11, "rev-vdW-DF2": -4.74, "RPBE": -3.84}], "agreement": {"margin": 0.03, "all methods but RPBE": {"on_each_member's_sign": {"agree": 4, "disagree": 0}, "on_each_pair's_order": {"agree": 6, "disagree": 0}}, "all methods": {"on_each_member's_sign": {"agree": 4, "disagree": 0}, "on_each_pair's_order": {"agree": 6, "disagree": 0}}, "HSE06-D3(BJ) against r²SCAN+rVV10": {"on_each_member's_sign": {"agree": 4, "disagree": 0}, "on_each_pair's_order": {"agree": 6, "disagree": 0}, "mean_difference": -0.255, "mean_absolute_difference_as_percent_of_the_mean_size": 6.5, "mean_absolute_difference_in_changes_between_members_as_percent_of_their_mean_size": 6.5}, "rev-vdW-DF2 against r²SCAN+rVV10": {"on_each_member's_sign": {"agree": 4, "disagree": 0}, "on_each_pair's_order": {"agree": 6, "disagree": 0}, "mean_difference": -0.0075, "mean_absolute_difference_as_percent_of_the_mean_size": 4.5, "mean_absolute_difference_in_changes_between_members_as_percent_of_their_mean_size": 17.9}, "RPBE against r²SCAN+rVV10": {"on_each_member's_sign": {"agree": 4, "disagree": 0}, "on_each_pair's_order": {"agree": 6, "disagree": 0}, "mean_difference": 0.96, "mean_absolute_difference_as_percent_of_the_mean_size": 24.5, "mean_absolute_difference_in_changes_between_members_as_percent_of_their_mean_size": 11.8}}}, {"quantity": "the adsorption energy, in eV", "methods_and_checks": ["Plane-wave PAW DFT on slabs in the DFT code, with no zero-point terms. A learned potential proposed the structures, r²SCAN+rVV10 converged them, and any other method is a single point on those. This sort of step missed our check against measurements. Against 3 measured activation energies of hydrides' and HCl's sticking on Si(001) and Ge(001), with zero-point terms added and the lowest of our mechanisms for each, r²SCAN+rVV10 was off by 0.33 eV on average (98% of their mean size), and too low in each. On the same structures the error was 0.26 eV (77%) in HSE06-D3(BJ), 0.21 eV (62%) in rev-vdW-DF2, 0.19 eV (57%) in RPBE. An apparent activation energy of sticking is only a rough measure of the saddle's energy from the gas. RPBE has no dispersion term, so can put a state that dispersion binds, as it does a large adsorbed molecule, far too high. The methods' agreement is therefore also counted without it."], "members": [{"member": "(000-1), at two neighbouring top atoms (bare C and bare C)", "note": "Its own record lists a doubt.", "r²SCAN+rVV10": -0.28, "HSE06-D3(BJ)": -0.35, "rev-vdW-DF2": -0.29, "RPBE": 0.06}, {"member": "(0001) with bilayer steps, at two neighbouring atoms of a step's edge (bare C and bare C)", "note": "Its own record lists a doubt. The program warned of one of its states in RPBE.", "r²SCAN+rVV10": -0.26, "HSE06-D3(BJ)": -0.32, "rev-vdW-DF2": -0.27, "RPBE": 0.14}, {"member": "(0001), at two neighbouring top atoms (bare Si and bare Si)", "note": "Its own record lists a doubt.", "r²SCAN+rVV10": -0.3, "HSE06-D3(BJ)": -0.48, "rev-vdW-DF2": -0.5, "RPBE": 0.24}], "agreement": {"margin": 0.03, "all methods but RPBE": {"on_each_member's_sign": {"agree": 3, "disagree": 0}, "on_each_pair's_order": {"agree": 1, "disagree": 0, "too_close_to_tell": 2}}, "all methods": {"on_each_member's_sign": {"agree": 0, "disagree": 3}, "on_each_pair's_order": {"agree": 0, "disagree": 2, "too_close_to_tell": 1}}, "HSE06-D3(BJ) against r²SCAN+rVV10": {"on_each_member's_sign": {"agree": 3, "disagree": 0}, "on_each_pair's_order": {"agree": 1, "disagree": 0, "too_close_to_tell": 2}, "mean_difference": -0.103, "mean_absolute_difference_as_percent_of_the_mean_size": 36.9, "mean_absolute_difference_in_changes_between_members_as_percent_of_their_mean_size": null}, "rev-vdW-DF2 against r²SCAN+rVV10": {"on_each_member's_sign": {"agree": 3, "disagree": 0}, "on_each_pair's_order": {"agree": 1, "disagree": 0, "too_close_to_tell": 2}, "mean_difference": -0.0733, "mean_absolute_difference_as_percent_of_the_mean_size": 26.2, "mean_absolute_difference_in_changes_between_members_as_percent_of_their_mean_size": null}, "RPBE against r²SCAN+rVV10": {"on_each_member's_sign": {"agree": 0, "disagree": 3}, "on_each_pair's_order": {"agree": 0, "disagree": 1, "too_close_to_tell": 2}, "mean_difference": 0.427, "mean_absolute_difference_as_percent_of_the_mean_size": 152.4, "mean_absolute_difference_in_changes_between_members_as_percent_of_their_mean_size": null}}}]}